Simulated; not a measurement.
{"formula": "Ba4La3F17", "space_group": "P1", "property": "point defect", "of": {"defect": "O on F's site", "site": ["F", "1a", 0.0648, 0.2899, 0.9604]}, "method": {"name": "HSE06 supercell at one k-point, with the atoms held where r²SCAN left them after a search in PBEsol, and corrected for its size", "program": "VASP 6.6.1, with our DFT code for the band gap and the permittivities, and pydefect 0.10.1 for the correction"}, "notes": ["Charges from +1 to −1 were calculated, in a supercell of 48 atoms whose images lie 9.6 Å apart. There, at one mean-value k-point, away from Γ, VASP relaxed eleven defect structures with PBEsol, and then, with r²SCAN, the best at each charge that the defect held. A relaxation stops, often at its first step in the second functional, once it is predicted to gain under 4 meV more in the first or 8 meV in the second, and that gain is counted. One that runs out of steps may have up to 50 meV left. The size correction (after Kumagai and Oba) uses a static permittivity of 13.8 to 17.8 by axis. Of three sites it is on the one that is lowest at a charge of −1, by 0.11 and 0.60 eV in PBEsol. Its other charges were started only there, and on another site its levels may differ. Of the 34 sites that F has, only three were calculated.", "Only the nearest neighbours are listed, so longer bonds may be left out.", "The remaining notes are on the crystal's structure and ground state.", "The gap of a halide in r²SCAN is typically 25 to 35% too narrow, by our tests."], "caution": "Some of these results are doubtful; see the notes after them.", "values": {"host_band_gap_eV": 8.28, "stable_charges": [1, 0, -1], "transition_levels": [{"charges": "+1/0", "above_valence_band_eV": 1.71, "below_conduction_band_eV": 6.56}, {"charges": "0/-1", "above_valence_band_eV": 3.14, "below_conduction_band_eV": 5.14}]}, "structure": {"cell": {"a": 9.575, "b": 9.58, "c": 9.618, "alpha": 73.19, "beta": 72.69, "gamma": 72.92}, "sites": [["Ba", "1a", 0, 0, 0], ["Ba", "1a", 0.0385, 0.6337, 0.7905], ["Ba", "1a", 0.4296, 0.8388, 0.6953], ["Ba", "1a", 0.4717, 0.473, 0.4725], ["Ba", "1a", 0.6248, 0.7884, 0.0478], ["Ba", "1a", 0.6755, 0.4254, 0.8497], ["Ba", "1a", 0.7802, 0.0441, 0.6344], ["Ba", "1a", 0.8422, 0.6804, 0.425], ["La", "1a", 0.1157, 0.2763, 0.5822], ["La", "1a", 0.1969, 0.8938, 0.3498], ["La", "1a", 0.2624, 0.5638, 0.1227], ["La", "1a", 0.3387, 0.2129, 0.9074], ["La", "1a", 0.5791, 0.1249, 0.2713], ["La", "1a", 0.9097, 0.3534, 0.1942], ["F", "1a", 0.0092, 0.5758, 0.116], ["F", "1a", 0.0648, 0.2899, 0.9604], ["F", "1a", 0.0849, 0.7787, 0.2252], ["F", "1a", 0.1178, 0.0472, 0.5296], ["F", "1a", 0.1815, 0.4914, 0.3946], ["F", "1a", 0.1888, 0.762, 0.9057], ["F", "1a", 0.2053, 0.3045, 0.1642], ["F", "1a", 0.2261, 0.0891, 0.7778], ["F", "1a", 0.2441, 0.3903, 0.6911], ["F", "1a", 0.2735, 0.992, 0.0828], ["F", "1a", 0.2805, 0.7198, 0.5664], ["F", "1a", 0.3502, 0.4618, 0.9009], ["F", "1a", 0.3792, 0.6889, 0.2481], ["F", "1a", 0.3842, 0.199, 0.4781], ["F", "1a", 0.4348, 0.9413, 0.3254], ["F", "1a", 0.4749, 0.6575, 0.9536], ["F", "1a", 0.4844, 0.3915, 0.19], ["F", "1a", 0.518, -0.0018, 0.8255], ["F", "1a", 0.541, 0.149, 0.03], ["F", "1a", 0.5613, 0.2816, 0.7122], ["F", "1a", 0.5984, 0.5975, 0.5995], ["F", "1a", 0.6526, 0.9442, 0.4826], ["F", "1a", 0.6977, 0.2483, 0.3842], ["F", "1a", 0.7101, 0.566, 0.2821], ["F", "1a", 0.7242, 0.748, 0.7438], ["F", "1a", 0.7579, 0.9072, 0.1907], ["F", "1a", 0.7814, 0.2275, 0.0888], ["F", "1a", 0.8076, 0.5287, 0.9924], ["F", "1a", 0.8703, 0.8792, 0.8751], ["F", "1a", 0.8996, 0.1917, 0.7596], ["F", "1a", 0.9351, 0.4864, 0.6631], ["F", "1a", 0.9318, 0.3595, 0.4335], ["F", "1a", 0.9867, 0.0822, 0.2741], ["F", "1a", 0.9857, 0.8138, 0.5294]], "relaxed_in": "r²SCAN", "starting_structure": "a guess, made by putting other elements into another crystal's structure, and relaxing or resizing it with learned potentials"}, "ground_state": {"method": "r²SCAN", "program": "our DFT code", "energy_above_hull_meV_per_atom": 0, "magnetic_order": "none"}, "notes_on_the_results": {"notes": ["VASP then ran HSE06 on three of the defect's structures and on the perfect cell, with the atoms held. Those are the states that were stable in r²SCAN or might become so, and the hybrid hasn't tested any other charge. The valence-band top is the perfect cell's highest level, moved by r²SCAN's step from its k-point to the true top, and the gap of 8.3 eV is HSE06's by our DFT code.", "As the Fermi level rises through the gap, the defect's charge goes from +1 to 0, then −1. (+1/0) lies 1.71 eV above the valence-band top and 6.56 eV below the conduction-band bottom. (0/−1) lies 3.14 eV above the valence-band top and 5.14 eV below the conduction-band bottom.", "Counting from the valence-band top, the study from r²SCAN's energies, in the same gap, has (+1/0) at 1.51 eV; (0/−1) at 3.05 eV.", "At a charge of −1, it has 2 La at 2.24 Å, 5 F at 2.84 to 2.93 Å and 1 Ba at 2.91 Å, where F had 2 La at 2.44 Å, 5 F at 2.73 to 2.84 Å and 1 Ba at 2.92 Å. At a charge of 0, with one unpaired electron and 91% of the atoms' spin on one O, it has 5 F at 2.41 to 2.91 Å, 2 La at 2.44 Å and 1 Ba at 3.11 Å, where F had 2 La at 2.44 Å, 5 F at 2.73 to 2.84 Å and 1 Ba at 2.92 Å. At a charge of +1, it has 3 F at 1.52 to 3.02 Å and 2 La at 2.48 Å, where F had 2 La at 2.44 Å, 5 F at 2.73 to 2.84 Å and 1 Ba at 2.92 Å (of which 1 Ba is now 3.28 Å away and 2 F are now 3.09 to 3.14 Å away), and lies 0.7 Å off the site.", "At a charge of +1, HSE06 leaves a force of 1.0 eV/Å, net of any in the perfect cell, on an atom, so that state might gain up to some tenths of an eV by relaxing.", "Much of the conduction-band bottom lies on La, whose 4f levels r²SCAN misplaces, so the defect's levels are less sure than usual.", "In the study in r²SCAN, the last hole at a charge of +1 is bound hardly more deeply, if at all, than one that traps itself in the perfect crystal, which gains 1.97 eV with its self-interaction avoided. So it may belong or pass to the host, and that charge may not be stable. HSE06 often makes so wide a gap too narrow, by a few tenths of an eV or, in the widest, by over 2 eV, so levels may lie further from one edge or both than is given, and one just inside the true gap may be missed."], "on_the_method": {"known_error": "Only two deep acceptors' levels were checked, which were 0.06 and 0.13 eV deeper than measured."}}, "run_times": {"this_property": ["Our DFT code, r²SCAN single point (48 atoms, 12 k-points): 8 s on 16 vCPUs (AMD EPYC).", "Our DFT code, HSE06 single point with band energies (48 atoms, 8 k-points, bands at 1 k-point): 7.0 min on 32 vCPUs (Intel Xeon).", "Our DFT code, r²SCAN single point with band energies (48 atoms, 3×3×3 k-mesh, bands at 4 k-points): 21 s on 16 vCPUs (Intel Xeon).", "Our DFT code, r²SCAN DFPT Γ-point phonons, permittivity and Born charges with their ground state (48 atoms, 12 k-points, further k-points of its own for the field's response): 6.0 min on 16 vCPUs (Intel Xeon).", "pydefect, finite-size charge corrections, 12 runs: 2 to 3 s each on 4 vCPUs (AMD EPYC), summing to 25 s.", "Its runs, timed or not, include those on the perfect crystal, and the semilocal search for the defect's structures."]}}